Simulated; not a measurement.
{"material": "amorphous SiO₂/largely crystalline HfO₂ with an oxide layer of 75% Sr and 25% Tc", "family": "dipole layers between amorphous silica and largely crystalline hafnia", "design": {"dopant": "Tc", "codopant": "Sr", "share": 75}, "added_cations_1e14_per_cm2": {"Sr": 5.44, "Tc": 1.81}, "method": "Learned potentials made this structure. NEP89 quenched the two films, and PET-MAD relaxed them, and then, with every mass set to 25 u, melted the middle of the stack at 5000 K, held it at 3200 K for 4.5 ps, cooled it to 1400 K in 9 ps and then to 100 K, and relaxed it. r²SCAN at 500 eV (PAW, Γ point, dipole correction) then relaxed it for up to 12 steps, towards 0.12 eV/Å. Atoms tagged 0 stayed where the potentials put them, and those tagged 2 moved as one body. The undoped stacks' and crystalline oxides' values were calculated beforehand in the DFT code, with the same PAW files. A threshold shift is the vacuum step of a blank, which is the same stack with a layer of HfO₂, less this stack's. In trials with Tc alone, no chain of bonds joined the silica to the hafnia in 8 of 11 cells. The shift of such a cell is that of two separate faces with the oxide between them, and not of a bonded gate stack.", "check_against_measurements": "This method missed its check: for six elements, differences between mean shifts were 0.32 V off, where 0.25 was allowed and predicting no change gives 0.44. That supports a large change's direction, and not its size. The other quantities are unchecked. Measured with Sr alone, in other stacks: the most negative of five caps of unknown dose (Kirsch et al., Applied Physics Letters, 2008), whose shifts were 0.25 to 0.6 V in size (Sivasubramani et al., VLSI Symposium 2007). No measured shift was compared for Tc.", "limits": "There is no silicon channel, gate metal or fixed charge, and the layer was put at the interface by hand. The potentials have no explicit long-range electrostatics. PET-MAD's energies favour large dipoles more than r²SCAN's do, so it probably exaggerates differences between layers. The slab's free faces can set its gap. The melt's height is fixed by an assumed volume for each oxide, which the added thickness mostly repeats.", "note": "This is one small glass. Its step scatters from glass to glass by 0.6 to 1.2 V, depending on the layer, so only the mean of many is a prediction. A state's shares are as the DFT code divides it among the atoms, and another division would give other shares.", "zero_of_the_shifts": "The blank only adds HfO₂ to HfO₂, which should shift nothing, yet its vacuum step lies 0.26 ± 0.05 V from that of the stack with no layer, for an unknown cause. So the zero of these shifts is unsure by about that much, and those from the blank were mostly more negative than the measured ones.", "threshold_shift_of_all_cells_V": {"mean": -0.883, "standard_error": 0.09, "cells": 110, "mean_from_the_stack_with_no_layer": -0.602}, "r2SCAN": {"vacuum_step_hafnia_less_silica_eV": -2.571, "slab_gap_eV": 0.791, "highest_filled_state_shares": {"Si": 0.05, "O": 0.93, "Hf": 0.0, "Sr": 0.01, "Tc": 0.0}, "lowest_empty_state_shares": {"Si": 0.01, "O": 0.5, "Hf": 0.0, "Sr": 0.01, "Tc": 0.48}, "threshold_shift_V": 1.098, "largest_force_left_eV_per_angstrom": 0.363, "dopants": {"Sr": {"effective_coordination_number": 5.34, "oxygen_bond_angstrom": 2.494, "share_of_its_oxygens_on_Si": 0.34, "share_of_its_oxygens_on_Hf": 0.53}, "Tc": {"effective_coordination_number": 4.27, "oxygen_bond_angstrom": 1.747, "share_of_its_oxygens_on_Si": 0.11, "share_of_its_oxygens_on_Hf": 0.33}}, "Si_O_Si_bridges": 44, "oxygens_on_one_Si": 8, "O_O_bonds": 0}, "structure_from_the_learned_potentials": {"cell_angstrom": [10.5, 10.5, 30.0], "elements": "Si Si O O O O O Si O O Si O O O Si O O O Si O O Si Si O O O O Si O O O O Si O Si O Si O Si O O O O O Si O Si Si Si O O Si Si O O O O O O Si O O O O O Si O Si Si O Si O O O O Hf O Hf Hf Hf O O O O O O Hf Hf Hf O O O Hf Hf Hf O O O O O Hf O O O O Hf Hf O O Hf O Hf O O O Hf Hf O O O Hf Hf O O Hf O Hf Hf O Hf O Hf O O O O O O O O O O O O O O O O Sr Sr O O Sr Sr O O Sr O O O Sr O Tc O Tc", "tags": "000111010100000011001001000110110001111011011111100000000101101100010110222122122112112112122112112122221111222212121212121111222122111111112222111111111111111111111", "positions_angstrom": [[7.484, 8.54, 6.192], [7.099, 0.85, 6.18], [1.597, 6.34, 5.849], [5.893, 0.146, 12.027], [6.535, 2.551, 11.2], [6.94, 8.26, 11.313], [4.735, 9.194, 8.858], [2.5, 7.406, 11.085], [6.748, 2.186, 5.314], [0.346, 0.59, 10.974], [2.865, 2.581, 6.317], [6.34, 3.605, 7.424], [8.898, 7.745, 6.238], [1.711, 3.65, 5.88], [1.023, 4.974, 6.491], [5.766, 0.5, 7.08], [3.904, 6.595, 11.016], [10.332, 5.426, 12.611], [5.43, 6.338, 5.955], [4.28, 2.982, 5.676], [8.078, 4.592, 11.847], [6.027, 9.98, 8.33], [9.657, 0.68, 8.01], [10.04, 2.915, 11.401], [5.428, 6.012, 7.57], [2.886, 7.628, 7.806], [1.308, 4.886, 8.093], [3.919, 5.008, 11.409], [1.471, 6.421, 10.336], [9.919, 5.189, 6.299], [6.712, 0.071, 9.653], [4.079, 6.75, 14.507], [6.574, 5.019, 8.207], [10.076, 2.051, 8.805], [5.82, 3.424, 5.883], [1.817, 2.605, 10.156], [6.964, 9.793, 11.074], [2.891, 4.527, 12.483], [3.254, 7.963, 13.929], [6.456, 7.503, 5.526], [4.244, 1.602, 10.248], [9.896, 4.981, 9.948], [7.07, 8.876, 7.74], [2.285, 7.822, 12.641], [6.658, 4.166, 11.222], [6.58, 4.807, 9.763], [9.714, 4.532, 11.511], [5.234, 1.618, 11.551], [9.836, 9.816, 10.649], [3.097, 2.569, 7.916], [2.08, 8.963, 5.72], [1.762, 10.338, 6.55], [2.645, 7.499, 6.202], [8.332, 1.097, 7.2], [2.472, 10.2, 7.994], [7.482, 9.965, 5.38], [10.321, 6.966, 8.25], [2.579, 8.767, 10.211], [4.007, 6.961, 5.512], [0.544, 5.842, 9.19], [8.27, 3.846, 17.079], [2.395, 1.121, 5.796], [9.508, 9.963, 9.062], [3.89, 4.168, 9.975], [0.201, 0.15, 6.88], [9.241, 6.435, 7.128], [7.943, 5.784, 7.82], [0.343, 2.058, 10.253], [3.154, 8.936, 8.728], [10.239, 8.444, 11.251], [3.288, 2.74, 9.522], [5.884, 4.93, 5.228], [5.508, 4.199, 22.756], [5.511, 7.7, 22.749], [8.036, 0.706, 22.95], [0.187, 7.672, 20.672], [8.033, 7.704, 22.947], [4.252, 0.699, 24.333], [5.446, 0.857, 20.655], [9.502, 4.202, 24.345], [2.782, 7.696, 22.94], [3.474, 5.979, 17.465], [4.157, 2.695, 20.677], [0.261, 0.712, 22.752], [7.911, 1.512, 16.928], [1.524, 6.003, 21.162], [4.253, 4.197, 24.339], [7.799, 2.534, 18.795], [2.434, 9.439, 19.103], [5.542, 2.451, 24.713], [9.655, 7.742, 14.862], [0.258, 4.2, 22.762], [9.502, 7.703, 24.334], [4.589, 0.787, 17.293], [0.226, 4.366, 20.629], [3.102, 2.445, 24.768], [1.454, 9.446, 21.101], [6.758, 2.428, 21.076], [0.294, 9.454, 24.696], [3.43, 2.334, 17.8], [1.67, 9.45, 23.229], [0.26, 7.698, 22.752], [2.786, 0.702, 22.943], [3.103, 9.447, 24.754], [8.809, 1.046, 19.672], [10.427, 0.481, 20.609], [5.545, 4.212, 20.655], [6.408, 4.009, 18.916], [8.352, 5.958, 24.767], [9.505, 0.703, 24.337], [5.513, 0.71, 22.754], [1.666, 2.45, 23.242], [1.329, 7.661, 18.976], [5.541, 9.45, 24.701], [3.702, 0.383, 19.807], [6.918, 5.952, 23.239], [2.558, 2.292, 19.499], [8.033, 4.203, 22.959], [4.598, 1.953, 12.981], [3.103, 5.952, 24.765], [5.331, 0.408, 14.313], [6.92, 9.454, 23.237], [3.301, 9.749, 17.345], [6.539, 7.671, 18.706], [5.609, 7.579, 20.454], [6.124, 1.022, 18.743], [4.251, 7.697, 24.329], [1.666, 5.947, 23.241], [8.355, 9.453, 24.765], [2.753, 6.103, 19.172], [0.292, 5.954, 24.713], [6.918, 2.453, 23.244], [1.749, 4.225, 19.268], [10.451, 9.19, 17.009], [6.312, 9.498, 20.987], [3.829, 8.073, 19.626], [6.753, 5.936, 21.099], [7.283, 1.425, 14.469], [9.501, 9.169, 20.19], [1.059, 2.404, 21.087], [8.354, 2.452, 24.773], [5.542, 5.951, 24.705], [0.294, 2.449, 24.716], [2.782, 4.198, 22.956], [0.21, 10.254, 14.472], [8.471, 10.379, 11.474], [6.519, 3.849, 15.17], [5.842, 10.039, 16.135], [8.042, 5.76, 18.636], [8.711, 7.178, 12.492], [1.983, 8.178, 15.177], [5.443, 4.779, 12.084], [9.378, 1.345, 13.113], [4.753, 7.775, 16.678], [1.21, 0.681, 19.077], [9.264, 3.163, 14.721], [7.89, 9.735, 18.296], [9.237, 3.663, 19.575], [4.043, 9.37, 14.012], [4.455, 1.659, 15.509], [4.009, 4.082, 14.454], [4.33, 5.749, 20.355], [7.836, 2.844, 15.611], [9.601, 6.094, 20.326], [0.352, 8.83, 15.396]]}, "structure_after_r2SCAN": {"cell_angstrom": [10.5, 10.5, 30.0], "elements": "Si Si O O O O O Si O O Si O O O Si O O O Si O O Si Si O O O O Si O O O O Si O Si O Si O Si O O O O O Si O Si Si Si O O Si Si O O O O O O Si O O O O O Si O Si Si O Si O O O O Hf O Hf Hf Hf O O O O O O Hf Hf Hf O O O Hf Hf Hf O O O O O Hf O O O O Hf Hf O O Hf O Hf O O O Hf Hf O O O Hf Hf O O Hf O Hf Hf O Hf O Hf O O O O O O O O O O O O O O O O Sr Sr O O Sr Sr O O Sr O O O Sr O Tc O Tc", "tags": "000111010100000011001001000110110001111011011111100000000101101100010110222122122112112112122112112122221111222212121212121111222122111111112222111111111111111111111", "positions_angstrom": [[7.484, 8.54, 6.192], [7.099, 0.85, 6.18], [1.597, 6.34, 5.849], [5.833, 0.232, 12.025], [6.301, 2.626, 11.429], [6.917, 8.382, 11.242], [4.735, 9.194, 8.858], [2.404, 7.466, 11.053], [6.748, 2.186, 5.314], [0.444, 0.56, 10.903], [2.865, 2.581, 6.317], [6.34, 3.605, 7.424], [8.898, 7.745, 6.238], [1.711, 3.65, 5.88], [1.023, 4.974, 6.491], [5.766, 0.5, 7.08], [3.834, 6.714, 11.009], [10.256, 5.297, 12.721], [5.43, 6.338, 5.955], [4.28, 2.982, 5.676], [8.031, 4.435, 11.895], [6.027, 9.98, 8.33], [9.657, 0.68, 8.01], [9.962, 2.836, 11.43], [5.428, 6.012, 7.57], [2.886, 7.628, 7.806], [1.308, 4.886, 8.093], [3.89, 5.13, 11.392], [1.411, 6.439, 10.335], [9.919, 5.189, 6.299], [6.681, 0.165, 9.623], [3.241, 7.071, 14.871], [6.574, 5.019, 8.207], [10.076, 2.051, 8.805], [5.82, 3.424, 5.883], [1.75, 2.738, 10.158], [6.924, 9.926, 11.064], [2.812, 4.697, 12.436], [2.667, 8.238, 13.987], [6.456, 7.503, 5.526], [4.144, 1.636, 10.236], [9.868, 4.994, 10.006], [7.07, 8.876, 7.74], [2.038, 7.869, 12.576], [6.559, 4.221, 11.244], [6.62, 4.756, 9.756], [9.698, 4.457, 11.541], [5.004, 1.597, 11.615], [9.791, 9.911, 10.699], [3.097, 2.569, 7.916], [2.08, 8.963, 5.72], [1.762, 10.338, 6.55], [2.645, 7.499, 6.202], [8.332, 1.097, 7.2], [2.472, 10.2, 7.994], [7.482, 9.965, 5.38], [10.321, 6.966, 8.25], [2.514, 8.817, 10.19], [4.007, 6.961, 5.512], [0.516, 5.825, 9.186], [6.69, 4.393, 17.221], [2.395, 1.121, 5.796], [9.453, 10.0, 9.099], [3.875, 4.22, 9.998], [0.201, 0.15, 6.88], [9.241, 6.435, 7.128], [7.943, 5.784, 7.82], [0.329, 2.039, 10.27], [3.154, 8.936, 8.728], [10.115, 8.513, 11.302], [3.227, 2.808, 9.517], [5.884, 4.93, 5.228], [3.745, 4.832, 22.934], [3.748, 8.332, 22.928], [6.273, 1.338, 23.128], [-1.529, 8.309, 20.847], [6.27, 8.336, 23.125], [2.489, 1.332, 24.512], [3.662, 1.505, 20.837], [7.739, 4.834, 24.524], [1.019, 8.329, 23.119], [1.668, 6.658, 17.593], [2.417, 3.348, 20.758], [-1.502, 1.345, 22.93], [6.496, 2.024, 17.305], [-0.186, 6.634, 21.332], [2.49, 4.83, 24.517], [6.128, 3.143, 19.032], [0.716, 10.075, 19.188], [3.779, 3.084, 24.891], [8.936, 8.316, 14.539], [-1.506, 4.832, 22.94], [7.739, 8.335, 24.512], [3.008, 1.398, 17.396], [-1.452, 4.988, 20.808], [1.339, 3.078, 24.946], [-0.264, 10.075, 21.265], [4.992, 3.073, 21.269], [-1.47, 10.087, 24.874], [1.758, 2.895, 17.864], [-0.093, 10.083, 23.407], [-1.503, 8.331, 22.93], [1.023, 1.335, 23.121], [1.34, 10.08, 24.932], [7.054, 1.695, 20.042], [8.75, 1.116, 20.788], [3.826, 4.846, 20.816], [4.734, 4.642, 19.084], [6.589, 6.59, 24.945], [7.742, 1.336, 24.515], [3.75, 1.342, 22.932], [-0.097, 3.082, 23.42], [-0.41, 8.303, 19.14], [3.778, 10.083, 24.879], [1.921, 1.006, 20.013], [5.155, 6.584, 23.417], [0.842, 2.913, 19.564], [6.27, 4.835, 23.137], [4.165, 1.913, 12.944], [1.34, 6.585, 24.943], [4.399, 0.812, 14.651], [5.158, 10.087, 23.416], [1.739, 10.376, 17.5], [4.831, 8.229, 18.955], [3.843, 8.191, 20.661], [4.394, 1.71, 18.946], [2.488, 8.329, 24.507], [-0.098, 6.579, 23.419], [6.592, 10.086, 24.943], [1.007, 6.75, 19.319], [-1.471, 6.587, 24.891], [5.155, 3.086, 23.422], [0.04, 4.848, 19.41], [9.719, 9.669, 16.751], [4.537, 10.134, 21.136], [2.099, 8.7, 19.757], [5.003, 6.558, 21.292], [6.318, 1.595, 14.848], [7.814, 9.802, 20.321], [-0.617, 3.02, 21.239], [6.591, 3.085, 24.951], [3.778, 6.584, 24.884], [-1.469, 3.082, 24.894], [1.019, 4.831, 23.134], [-0.603, 10.895, 14.313], [8.425, 10.558, 11.49], [5.416, 4.043, 15.001], [4.434, 10.561, 16.608], [6.366, 6.368, 18.835], [8.584, 7.135, 12.312], [1.234, 8.76, 14.915], [5.422, 5.005, 12.033], [8.18, 1.908, 13.054], [3.194, 8.34, 17.016], [-0.529, 1.302, 19.184], [8.181, 3.433, 15.128], [6.079, 10.351, 18.64], [7.567, 4.299, 19.74], [3.521, 9.596, 14.066], [3.184, 2.095, 15.534], [2.816, 4.573, 14.674], [2.604, 6.371, 20.476], [6.645, 3.209, 15.85], [7.895, 6.709, 20.547], [-0.41, 9.416, 15.127]]}, "run_times": ["melt and quench of 2 cells with the learned potential PET-MAD, 64 runs (165 atoms): 2,570 to 5,866 s each on 4 vCPUs (AMD EPYC, Intel Xeon).", "r²SCAN relaxation, 127 runs (165 atoms): 171 to 1,228 s each on 16 vCPUs (AMD EPYC, Intel Xeon).", "HSE06 single point, 4 runs (165 atoms): 699 to 2,235 s each on 16 vCPUs (AMD EPYC, Intel Xeon)."]}